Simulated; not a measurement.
{"formula": "Sr11Ir4O24", "space_group": "I4_1/a", "property": "Mössbauer parameters", "of": {"nucleus": "193Ir"}, "method": {"name": "r²SCAN", "program": "dft", "known_error": "These runs use the DFT code's usual PAW data, as the ground state did."}, "notes": ["The hyperfine field rests on the calculated magnetic order, leaves out its orbital and dipolar parts, which can be as large, and isn't given as a value. It has hardly been tested at this nucleus, and may be several times off.", "Spin–orbit coupling is left out, which can move the gradients at and beside Ir. In our tests it moved some heavy elements' by next to nothing, and Bi's in Bi₂Se₃ by over half.", "The gradients are those of the magnetic state, whose order, uneven filling of the orbitals or slight distortion can give a site a gradient or an asymmetry that the structure's symmetry forbids.", "The gradient at Ir depends on how its open d shell is filled, which spin–orbit coupling, left out here, can change. In our tests on four salts of Fe with nearly degenerate d orbitals, the splittings were mostly 1.6 to 3 times too large.", "A range runs over a site's atoms, which the magnetic state makes differ.", "The remaining notes are on the crystal's structure and ground state.", "Without a U, r²SCAN can turn an insulating oxide or halide with moments into a metal.", "The magnetic orders were compared without spin–orbit coupling, which is strong on Ir, and can change which is lowest.", "r²SCAN can give a metal moments that are too large, or that the real one lacks, and can choose the wrong order."], "caution": "The crystal's structure or ground state is in some doubt; see the notes after the results.", "values": {"sites": {"Ir1": {"isomer_shift_mm_per_s": {"from": 1.09, "to": 1.11}, "quadrupole_splitting_mm_per_s": {"from": 1.97, "to": 2.18}, "Vzz_1e21_V_per_m2": {"from": 11.7, "to": 12.9}, "asymmetry": {"from": 0.77, "to": 0.79}, "Vzz_axis": "towards a neighbouring O", "contact_hyperfine_field_T": null}, "Ir2": {"isomer_shift_mm_per_s": {"from": 1.64, "to": 1.67}, "quadrupole_splitting_mm_per_s": {"from": -3.41, "to": -3.28}, "Vzz_1e21_V_per_m2": {"from": -21.7, "to": -20.6}, "asymmetry": {"from": 0.35, "to": 0.43}, "Vzz_axis": "towards a neighbouring O", "contact_hyperfine_field_T": null}}, "mean_isomer_shift_mm_per_s": 1.37}, "structure": {"origin_choice": 2, "cell": {"a": 11.691, "c": 16.074}, "sites": [["Sr", "4a", 0, 0.25, 0.125], ["Sr", "8e", 0, 0.25, 0.3622], ["Sr", "16f", 0.0261, 0.0383, 0.7182], ["Sr", "16f", 0.2058, 0.014, 0.1367], ["Ir", "8c", 0, 0, 0], ["Ir", "8d", 0, 0, 0.5], ["O", "16f", 0.0121, 0.4753, 0.1183], ["O", "16f", 0.0785, 0.4229, 0.5864], ["O", "16f", 0.0957, 0.1269, 0.4772], ["O", "16f", 0.1061, 0.4346, 0.4221], ["O", "16f", 0.1135, 0.1166, 0.998], ["O", "16f", 0.1207, 0.3856, 0.9815]], "relaxed_in": "r²SCAN", "starting_structure": "a guess, made by putting other elements into another crystal's structure, and relaxing or resizing it with learned potentials"}, "ground_state": {"method": "r²SCAN", "program": "dft", "energy_above_hull_meV_per_atom": 0, "magnetic_order": "ferrimagnetic", "kind_of_order_is_decided_in_this_method": false}, "notes_on_the_results": {"notes": ["The parameters are for atoms at rest. Velocities are for the γ ray of 73 keV. The splitting has the sign of eQVzz, for the ground level's tabulated quadrupole moment Q of +751 mb (Stone, IAEA, INDC(NDS)-0833, 2021). A site's number counts its element's sites in the structure's order.", "At Ir1 the calculation gives a contact hyperfine field of −83.9 to +84.0 T, counted as positive along the crystal's net spin moment.", "At Ir2 the calculation gives a contact hyperfine field of −67.8 to −64.4 T, counted as positive along the crystal's net spin moment.", "By Löwdin's projections in the DFT code, Ir1's d orbitals hold 6.55 electrons, and dxy + dx²−y² − (dxz + dyz)/2 − dz² is −0.02, with z along the axis of Vzz; Ir2's d orbitals hold 6.43 electrons, and dxy + dx²−y² − (dxz + dyz)/2 − dz² is −0.25, with z along the axis of Vzz. These counts move charge from anions to cations, so they compare only between sites with like neighbours, and to about 0.03 electron. A positive imbalance makes Vzz more positive, but uneven p orbitals, which aren't counted, often outweigh it.", "The isomer shift is against Ir metal, from the density at the nucleus by a straight line that is fitted to the measured shifts of 7 sites. So few sites make the known error itself unsure, and five of them are complex ions, which we calculated in salts of our own choice.", "The remaining notes are on the crystal's structure and ground state.", "The magnetic order is undecided, since the lowest states are too close to rank with confidence.", "In its magnetic order, a distortion shifts atoms by up to 0.02 Å, which is averaged out in the structure that is given."]}, "run_times": {"this_property": ["r²SCAN single point with electric field gradients (78 atoms, 5×5×5 k-mesh, spin-polarised): 4.4 min on 60 vCPUs (Intel Xeon).", "r²SCAN single point with electric field gradients on a coarser k-mesh as a check (78 atoms, 60 k-points, spin-polarised): 2.7 min on 16 vCPUs (Intel Xeon).", "r²SCAN single point (78 atoms, 90 k-points, spin-polarised): 21 min on 16 vCPUs (AMD EPYC).", "Together these used 11 vCPU-hours."]}}